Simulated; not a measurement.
{"property": "how strain changes a hop's barrier", "host": "orthorhombic NiSi", "formula": "NiSi", "defect": "P on a site of Si paired with a vacancy of Si", "symbol": "P_Si–v_Si", "method": "Plane-wave PAW DFT, in a supercell of 96 sites with 4×4×4 k-points, Methfessel–Paxton smearing of 0.2 eV and the defect's own symmetry, at 0 K and without vibrations, dispersion or spin–orbit coupling. The starts are the lowest form and the highest saddle of the lowest path for long-range travel that a search with elastic bands had found in r²SCAN, without strain and with an older build. That path keeps the vacancy within 4.7 Å of the guest. PBEsol relaxed the atoms to 0.005 eV/Å without strain, and to 0.01 at each strain of the series. The saddle, to twice those forces, came from a minimum-mode search on 2×2×2 k-points that tested its curvature and order once but not its ends, and was mostly followed by relaxations across that mode and our own Newton steps along it. r²SCAN and RPBE each moved the atoms again, without strain. Each method has its own lattice and elastic constants, and its cutoff's middle is 390 eV in PBEsol, 570 eV in r²SCAN and 390 eV in RPBE. Each relaxed cell was searched for lower electronic states of that symmetry. A strained one starts from the unstrained structure and magnetic order, so another form may come lower under strain. Dipoles come from the stress less the perfect supercell's, averaged over the defect's own symmetry.", "known_error": "This kind missed its check against measurements. The main methods missed five measured migration volumes, all small and four of them in metals, by 93% of their mean size on average, and one in its sign. PBEsol came within 15% on average of ten activation volumes of diffusion in Cu, Ag, Au and Al, but those are mostly the vacancy's formation. Five interstitials' anisotropies at rest in bcc metals came within 4% on average, though four were measured only as one range. No compound or saddle's anisotropy was checked. The k-mesh suits the barrier and the migration volume, in which its error mostly cancels, but is coarse for each state's own relaxation volume and dipole. ", "definitions": "Strain and stress are positive in tension. The conventional cell's a lies along x and its b in the plane of x and y, and tensors are listed as xx, yy, zz, yz, xz and xy. The elastic dipole is minus the formation energy's slope in the strain, with the atoms' chemical potentials fixed. The relaxation volume is that energy's slope in the pressure, where 1 Å³ is 6.24 meV/GPa. It's the crystal's change of volume at a fixed number of sites. An atom's listed neighbours are only its nearest, and may leave out bonds that are over about a tenth longer. So these volumes and the series leave out the new site that a vacancy's atom may take elsewhere, which its formation volume and enthalpy would include. The barrier is the saddle's energy over the lowest form's, which needn't lie beside it, and leaves out the defect's formation. The migration dipole is the saddle's less the mean over the lowest form's orientations, and a positive migration volume means that pressure raises the barrier. Under biaxial strain the crystal is a film on the named plane with a free face, and under uniaxial stress a bar along the named direction with free sides, both by linear elasticity.", "notes": ["In this host the slopes under biaxial strain or uniaxial stress depend on the k-mesh, and are rough. In four repeats on a finer k-mesh in this host, a slope under biaxial strain or uniaxial stress moved by 12 to 43% of its record's largest.", "Another saddle on the path lay within 0.15 eV of this one, and could become the highest under strain.", "Another form lay within 0.15 eV of the lowest, and could fall below it under strain.", "Another path's top lay within 0.15 eV of this saddle, and could come lower under strain."], "host_crystal": {"space_group": "Pnma", "a_b_c_Å": {"PBEsol": [5.099, 3.359, 5.511], "r²SCAN": [5.111, 3.345, 5.568], "RPBE": [5.213, 3.378, 5.667]}, "volume_per_atom_Å3": {"PBEsol": 11.8, "r²SCAN": 11.9, "RPBE": 12.48}, "bulk_modulus_GPa": {"PBEsol": 182, "r²SCAN": 179, "RPBE": 156}, "elastic_constants_in_PBEsol_GPa": {"C11": 294, "C12": 178, "C13": 100, "C22": 244, "C23": 165, "C33": 246, "C44": 119, "C55": 142, "C66": 141}}, "lowest_form": {"structure_in_PBEsol": {"point_group_within_0.04_Å": "1", "in_words": "One P has 6 Ni at 2.22 to 2.40 Å, and lies on a site of Si, which in the perfect crystal has 6 neighbours at a mean 2.33 Å. A site of Si, which in the perfect crystal has 6 neighbours at a mean 2.33 Å, is empty, with 6 Ni at 2.24 to 2.41 Å from its middle.", "nearest_atoms_Å": ["P 0.88 -0.82 0.43", "Ni 0.03 0.75 1.74", "Ni 2.60 -0.85 -0.99", "Ni 0.12 -0.85 -1.69", "Ni -2.55 0.81 1.04", "Ni 0.00 -2.49 1.73", "Ni 0.12 2.50 -1.71", "Ni 2.50 0.80 1.05", "Ni 2.50 -2.48 1.04", "Ni -2.47 2.54 -1.01", "Ni -2.48 -0.90 -1.01"]}, "Bader_charges_and_volumes_in_PBEsol": "P -0.22 e and 14.3 Å³; the perfect host's Ni -0.57 e and 12.2 Å³; the perfect host's Si +0.57 e and 11.4 Å³", "elastic_dipole_eV": {"PBEsol": [-7.2, -9.3, -3.6, -0.2, 0.4, 0.1], "r²SCAN": [-6.6, -9.0, -2.4, -0.3, 0.3, 0.1], "RPBE": [-5.6, -8.4, -1.9, -0.1, 0.4, 0.1]}, "relaxation_volume_Å3": {"PBEsol": -5.1, "r²SCAN": -4.7, "RPBE": -4.7}}, "saddle": {"structure_in_PBEsol": {"point_group_within_0.04_Å": "1", "in_words": "One P has 6 Ni at 2.20 to 2.38 Å, and lies on a site of Si, which in the perfect crystal has 6 neighbours at a mean 2.33 Å. One Si lies between the sites, with 4 Ni at 2.16 to 2.32 Å and 1 Si at 2.30 Å. A site of Si, which in the perfect crystal has 6 neighbours at a mean 2.33 Å, is empty, with 6 Ni at 2.27 to 2.48 Å from its middle. A site of Si, which in the perfect crystal has 6 neighbours at a mean 2.33 Å, is empty, with 6 Ni at 2.25 to 2.55 Å from its middle.", "nearest_atoms_Å": ["P 1.57 -1.93 -0.24", "Si -0.37 0.77 -0.37", "Ni -2.05 -0.36 0.39", "Ni 0.73 -0.41 1.12", "Ni -1.93 1.46 -1.72", "Ni 3.25 -1.94 -1.67", "Ni 0.77 -1.92 -2.35", "Ni 0.71 1.39 3.13", "Ni 0.69 1.43 -2.33", "Ni 0.65 -3.56 1.06", "Si 1.80 1.41 0.01", "Ni -1.94 3.06 0.35", "Ni 3.14 -3.59 0.38", "Ni 0.61 3.09 1.04", "Ni 3.22 -0.34 0.40", "Ni -1.86 1.41 3.89", "Ni -1.85 -2.01 -1.69"]}, "Bader_charges_and_volumes_in_PBEsol": "P -0.21 e and 14.0 Å³; Si +0.51 e and 12.8 Å³", "elastic_dipole_eV": {"PBEsol": [1.5, -4.9, 1.0, -2.4, 1.6, 1.0], "r²SCAN": [1.9, -4.7, 2.4, -2.0, 1.2, 0.8], "RPBE": [2.0, -4.4, 2.5, -1.9, 1.1, 0.8]}, "relaxation_volume_Å3": {"PBEsol": 0.3, "r²SCAN": 0.6, "RPBE": 0.8}}, "hop": {"largest_moves_between_its_ends": "Si by (0.6, -1.6, -2.7) Å", "barrier_eV": {"PBEsol": 1.6, "r²SCAN": 1.49, "RPBE": 1.37}, "migration_dipole_eV": {"PBEsol": [8.6, 4.4, 4.6, -2.4, 1.6, 1.0], "r²SCAN": [8.5, 4.3, 4.8, -2.0, 1.2, 0.8], "RPBE": [7.6, 4.0, 4.4, -1.9, 1.1, 0.8]}, "migration_volume_Å3": {"PBEsol": 5.3, "r²SCAN": 5.3, "RPBE": 5.5}, "slopes_of_the_barrier": {"meV_per_%_of_biaxial_strain": {"(0 0 1)": {"PBEsol": -80, "r²SCAN": -80, "RPBE": -72}}, "meV_per_%_of_strain_under_uniaxial_stress": {"[1 0 0]": {"PBEsol": -57, "r²SCAN": -56, "RPBE": -47}}}, "classical_rates_with_an_assumed_prefactor_of_1e13_per_s": {"at_400_°C": {"log10_of_hops_per_s": {"PBEsol": 1.0, "r²SCAN": 1.9, "RPBE": 2.7}, "factor_at_1_GPa_of_pressure": {"PBEsol": 0.56, "r²SCAN": 0.57, "RPBE": 0.55}, "range_of_the_methods_in_decades": 1.7}}}, "agreement_of_the_methods": "Each of the defect's volumes and slopes has 3 methods. Of the 5 that aren't close to zero, they agree on every sign, and their range is a median 10% of the largest size.", "series_in_PBEsol": {"hydrostatic_pressure": {"volume_change_%": [-1.5, 0.0, 1.5], "pressure_GPa": [2.82, 0.0, -2.63], "lowest_form": {"mean_distance_from_P_to_its_6_nearest_Ni_Å": [2.284, 2.294, 2.304], "mean_distance_from_an_empty_site_of_Si_to_its_neighbours_Å": [2.324, 2.344, 2.364]}, "saddle": {"mean_distance_from_P_to_its_6_nearest_Ni_Å": [2.273, 2.283, 2.292], "mean_distance_from_an_empty_site_of_Si_to_its_neighbours_less_any_that_has_left_its_site_Å": [2.37, 2.385, 2.402]}, "barrier_eV": [1.688, 1.596, 1.507]}, "biaxial_strain_on_(0 0 1)": {"strain_%": [-2.0, -1.0, 0.0, 1.0, 2.0], "stress_GPa": [-6.68, -3.2, 0.0, 2.91, 5.59], "volume_change_per_unit_strain": 0.92, "lowest_form": {"mean_distance_from_P_to_its_6_nearest_Ni_Å": [2.281, 2.288, 2.294, 2.3, 2.305], "mean_distance_from_an_empty_site_of_Si_to_its_neighbours_Å": [2.312, 2.328, 2.344, 2.359, 2.375]}, "saddle": {"mean_distance_from_P_to_its_6_nearest_Ni_Å": [2.272, 2.278, 2.283, 2.287, 2.292], "mean_distance_from_an_empty_site_of_Si_to_its_neighbours_less_any_that_has_left_its_site_Å": [2.357, 2.372, 2.385, 2.401, 2.417]}, "barrier_eV": [1.724, 1.669, 1.596, 1.509, 1.415]}, "uniaxial_stress_along_[1 0 0]": {"strain_%": [-1.0, 0.0, 1.0], "stress_GPa": [-1.74, 0.0, 1.46], "volume_change_per_unit_strain": 0.32, "lowest_form": {"mean_distance_from_P_to_its_6_nearest_Ni_Å": [2.293, 2.294, 2.295], "mean_distance_from_an_empty_site_of_Si_to_its_neighbours_Å": [2.341, 2.344, 2.348]}, "saddle": {"mean_distance_from_P_to_its_6_nearest_Ni_Å": [2.283, 2.283, 2.282], "mean_distance_from_an_empty_site_of_Si_to_its_neighbours_less_any_that_has_left_its_site_Å": [2.383, 2.385, 2.389]}, "barrier_eV": [1.651, 1.596, 1.538]}}, "run_times": ["PBEsol relaxation and search for lower states of the perfect supercell, in the DFT code (96 atoms): 40 s on 32 vCPUs (AMD EPYC).", "PBEsol relaxation and search for lower states, in the DFT code (95 atoms): 276 s on 32 vCPUs (AMD EPYC).", "PBEsol relaxations and searches for lower states under strain of the perfect supercell, in the DFT code, 3 runs (96 atoms): 86 to 167 s each on 32 vCPUs (AMD EPYC).", "PBEsol relaxations and searches for lower states under strain, in the DFT code, 3 runs (95 atoms): 451 to 981 s each on 32 vCPUs (AMD EPYC).", "PBEsol saddle search, in the DFT code (95 atoms): 159 s on 32 vCPUs (AMD EPYC).", "PBEsol saddle search and search for lower states, in the DFT code (95 atoms): 248 s on 32 vCPUs (AMD EPYC).", "PBEsol saddle searches and searches for lower states under strain, in the DFT code, 3 runs (95 atoms): 520 to 1,219 s each on 32 vCPUs (AMD EPYC, Intel Xeon).", "r²SCAN relaxation and search for lower states of the perfect supercell, in the DFT code (96 atoms): 93 s on 32 vCPUs (AMD EPYC).", "r²SCAN relaxation and search for lower states, in the DFT code (95 atoms): 1,214 s on 32 vCPUs (Intel Xeon).", "r²SCAN saddle search and search for lower states, in the DFT code (95 atoms): 1,778 s on 32 vCPUs (Intel Xeon).", "RPBE relaxation and search for lower states of the perfect supercell, in the DFT code (96 atoms): 44 s on 32 vCPUs (AMD EPYC).", "RPBE relaxation and search for lower states, in the DFT code (95 atoms): 292 s on 32 vCPUs (Intel Xeon).", "RPBE saddle search and search for lower states, in the DFT code (95 atoms): 370 s on 32 vCPUs (Intel Xeon)."]}